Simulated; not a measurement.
{"formula": "La3Pd2Cu4", "space_group": "C2/m", "property": "electric field gradients and quadrupole couplings", "method": {"name": "r²SCAN", "program": "our DFT code", "known_error": "In our tests on 74 crystals, 83 quadrupole couplings of various elements lay typically 10% from the measured ones, and within 25% four times in five, though small ones can be far off."}, "notes": ["The gradients are for atoms at rest. Vzz is the tensor's principal value of largest size. A coupling is the size of eQVzz/h, for the isotope's tabulated quadrupole moment Q (Stone, IAEA, INDC(NDS)-0833, 2021). A site's number counts its element's sites in the structure's order.", "The gradient at Pd is what is left of large parts that cancel. In our repeats of gradients over 0.3 × 10²¹ V/m² that passed our other checks, our DFT code's and VASP's sizes differed by over a quarter at 3 of 36 sites of Pd and 12 of 55 of Pt."], "caution": "Some of these results are doubtful; see the notes after them.", "values": {"sites": {"La1": {"Vzz_1e21_V_per_m2": 1.1, "asymmetry": 0.15, "isotope": "139La", "quadrupole_coupling_size_MHz": 5.48, "highest_NQR_line_MHz": 1.17}, "La2": {"Vzz_1e21_V_per_m2": -0.62, "asymmetry": 0.13, "isotope": "139La", "quadrupole_coupling_size_MHz": 3.08, "highest_NQR_line_MHz": 0.66}, "Pd": {"Vzz_1e21_V_per_m2": 8.74, "asymmetry": 0.52, "isotope": "105Pd", "quadrupole_coupling_size_MHz": 139, "highest_NQR_line_MHz": 39.9}, "Cu1": {"Vzz_1e21_V_per_m2": 5.97, "asymmetry": 0.23, "Vzz_axis": "at 89° to its shortest bond (to Cu)", "isotope": "63Cu", "quadrupole_coupling_size_MHz": 31.8, "highest_NQR_line_MHz": 16.0}, "Cu2": {"Vzz_1e21_V_per_m2": 5.4, "asymmetry": 0.04, "Vzz_axis": "at 89° to its shortest bond (to Cu)", "isotope": "63Cu", "quadrupole_coupling_size_MHz": 28.7, "highest_NQR_line_MHz": 14.4}}}, "structure": {"cell": {"a": 10.925, "b": 4.299, "c": 8.555, "beta": 107.65}, "sites": [["La", "2a", 0, 0, 0], ["La", "4i", 0.3306, 0, 0.3357], ["Pd", "4i", 0.3885, 0, 0.7274], ["Cu", "4i", 0.0486, 0, 0.391], ["Cu", "4i", 0.2736, 0, 0.9493]], "relaxed_in": "r²SCAN", "starting_structure": "a calculated one from the Alexandria database"}, "ground_state": {"method": "r²SCAN", "program": "our DFT code", "energy_above_hull_meV_per_atom": 13, "magnetic_order": "none"}, "notes_on_the_results": {"notes": ["By Löwdin's projections, Cu1's d orbitals hold 9.74 electrons, and dxy + dx²−y² − (dxz + dyz)/2 − dz² is 0.00, with z along the axis of Vzz; Cu2's d orbitals hold 9.74 electrons, and dxy + dx²−y² − (dxz + dyz)/2 − dz² is −0.01, with z along the axis of Vzz. These counts move charge from anions to cations, so they compare only between sites with like neighbours, and to about 0.03 electron. A positive imbalance makes Vzz more positive, but uneven p orbitals, which aren't counted, often outweigh it.", "At La1, La2 and Pd, a coarser mesh of k-points may change the gradient by up to a quarter, or by 0.04 × 10²¹ V/m² where it is small."]}, "run_times": {"this_property": ["Our DFT code, r²SCAN single point with electric field gradients, 2 runs (9 atoms): 30 s (960 k-points) and 64 s (2,304 k-points) on 16 vCPUs (AMD EPYC).", "Our DFT code, r²SCAN single point (9 atoms, 480 k-points): 19 s on 16 vCPUs (AMD EPYC).", "Together these used 30 vCPU-minutes."]}}